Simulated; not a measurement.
{"step": "Ru(tmm)(CO)3* → Ru(CH2C(CH)CH2)(CO)3* + H*", "covered_by": "C2H5*, 8 in the cell, or 5.0 a nm²", "abbreviations": {"tmm": "trimethylenemethane, C4H6"}, "face": "RuAl(100)", "about": "Part of a network of reactions for the thermal atomic layer deposition of RuAl on itself. The slab was cut from the crystal at rev-vdW-DF2's lattice (a = 2.993 Å), and is 8.8 Å thick, with its lowest 57% of atoms held and Al outermost. In rev-vdW-DF2 it had the lowest surface energy of 8 endings of 5 low-index faces that aren't polar, each in its smallest cell, at chemical potentials midway between those of the film's equilibria with its two neighbouring solids. In rev-vdW-DF2's tests of this slab with Cl, CO and an adatom, a finer k-mesh than the energies' moved an energy of adsorption by up to 0.02 eV (0.9%), a wider cell (where the site was the same) by 0.02 eV (0.9%), and more held layers by 0.02 eV (1.2%), where the percentages are of those energies' mean size.", "method": "Plane-wave PAW DFT in our DFT code. rev-vdW-DF2 made the structures and vibrations, from starts that learned potentials proposed, and r²SCAN+rVV10, optB88-vdW and RPBE are single points on those structures. optB88-vdW is close kin to rev-vdW-DF2, so their agreement shows little. RPBE has no dispersion, so it binds large fragments too weakly, to the slab and to each other. A star marks what is adsorbed. Energies are electronic, with no zero-point energy unless they say so. PET-MAD ran with D3 dispersion. The slab is Al72Ru54, with its lowest 72 atoms held, in a cell of 1.61 nm² by 27.5 Å, with a dipole correction. Its k-mesh is 2×2 shifted for structures and 3×3 for energies, which are extrapolated from a Gaussian smearing of 0.2 eV. Each energy had a search for lower electronic states. rev-vdW-DF2's also tested for a magnet, and the other methods have spin only where it found one. In a bond or a structure the slab's atoms are marked (s) and the layer's (l), and z is from the slab's highest atom under the layer alone. Atoms count as bonded within 1.22 times the sum of their covalent radii plus 0.1 Å, and hollows of different stacking aren't told apart. Wavenumbers are with the slab held still, so by the reduced mass the stretch of a bond to one of its atoms is too low, by up to about half where that atom is much the lighter. The layer is held still too, so the stretch of a heavy atom's bond to one of its light atoms can be several times too low. The layer's copies are spectators, and whatever the equation names is added to them. Every structure has that same count, which stay whole on the slab but are arranged anew, and its energy is taken against the layer alone, as its own search arranged it, which needn't be the lowest way. What is added can squeeze the spectators into the rest of a small cell, which can cost more than on a wide face at this coverage. Only a metal atom that is added, bare or in a complex, may bond to spectators, and not if one of its ligands is their like. Any other bond to one counts as another species, and so as another step. Whether such a layer would form, or last at a process's temperature, isn't tested here. Each reactant and product is at its lowest found, in a cell of its own with the whole layer. But Ru(tmm)(CO)3* was sought by landing the free molecule, so a lower form may lie behind a barrier. A path may pass through such a form, and the values still count from the given one.", "the_layer_alone_in_rev-vdW-DF2": {"copies_by_their_bonds": {"C to 1 Al": 8}}, "search": "The learned potential PET-MAD began 18 scans and 40 guesses with the bonds half made, tried tops in 112 further arrangements of the spectators, and refined the lowest. DFT tried 3 of its lowest paths, and a lower one may exist. Moves between sites, of the spectators too, are taken to be faster than the step.", "known_errors": ["Against 15 barriers of small molecules on Ru, Rh, Ir and NiAl, derived from measurements (three are those of functionals that match molecular beams, one of them RPBE), the mean absolute error was 0.41 eV (46% of the mean size) in rev-vdW-DF2, 0.50 (55%) in r²SCAN+rVV10, 0.35 (39%) in optB88-vdW and 0.16 (18%) in RPBE. On average rev-vdW-DF2 put the 7 from the gas 0.56 eV (77%) too low, the 5 splittings on the surface 0.29 eV (31%) too low and the 3 recombinations 0.28 eV (22%) too high. In rev-vdW-DF2, 29 differences between them of over 0.2 eV (0.87 on average) were 58% off, and 86% had the right sign. So rev-vdW-DF2 missed our pass mark (0.2 eV and 25%, with differences under 50% off and 85% right in sign). RPBE met it. Trends between faces are barely tested. No measured case had a halogen, a precursor or a large ligand, or was on Mo or a silicide.", "In all 26 whole reactions that were checked against tabulated enthalpies (of metal halides, carbonyls and RuO₄), all four methods put the way from the gaseous precursor to the film too far uphill, by a mean 1.6 to 1.9 eV a molecule (47% to 57% of the mean size). Their spread doesn't show this error, and how it's shared among the steps is unknown.", "That check is of clean faces. Among spectators only two values were checked, water's binding among O on Ru and CO's barrier to burning among O on Rh (with 0.44 of a layer, against the measured 0.5), and the mean absolute error was 0.18 eV (20% of the mean size) in rev-vdW-DF2, 0.33 (37%) in r²SCAN+rVV10, 0.18 (21%) in optB88-vdW and 0.27 (30%) in RPBE. These are too few for a pass.", "A lower arrangement may exist. A fragment that is no step's reactant has seldom had such a start.", "Of 161 random states and tops on covered faces, a search twice as long from another seed found one lower by over 0.1 eV for 29 (18%), by 1.12 eV at most, and only a higher one for 25. It found one for 1 of the 2 that had none.", "In 14 random cases with no spin in the narrower cells, VASP's r²SCAN+rVV10 gave the saddles' heights over their two ends within 0.008 eV of this program's on average (1.0% of their mean size), and 0.04 eV at worst."], "outcome": "The top is a saddle that was converged on DFT's forces, with a negative curvature along its mode. DFT relaxations from its two sides gave the structures before and after it. Those could stop at 0.05 eV/Å, so either may be a shelf and no true minimum.", "top_above_the_reactants_eV": {"covered": {"rev-vdW-DF2": 2.49, "r²SCAN+rVV10": 2.49, "optB88-vdW": 2.49, "RPBE": 4.63, "range": "2.14 eV, 71% of their mean size (0.00 eV without RPBE)"}, "clean": {"r²SCAN+rVV10": 1.33, "optB88-vdW": 1.34, "RPBE": 1.46}}, "top_above_the_free_molecule_eV": {"covered": {"rev-vdW-DF2": 2.14, "r²SCAN+rVV10": 2.07, "optB88-vdW": 1.96, "RPBE": 4.82, "range": "2.86 eV, 104% of their mean size (0.18 eV without RPBE)", "signs": "agree"}, "clean": {"r²SCAN+rVV10": -0.2, "optB88-vdW": -0.37, "RPBE": 1.2}}, "rise_of_the_top_from_the_clean_face_eV": {"r²SCAN+rVV10": 2.27, "optB88-vdW": 2.33, "RPBE": 3.62, "signs": "agree"}, "rates": {"about": "By transition-state theory, at kT/h over the highest in free energy of the top and the two sides, with no tunnelling, diffusion or count of equivalent paths. Where two fragments meet, a constant is per site, and is to be multiplied by both coverages. The adsorbate's atoms vibrate harmonically on a rigid slab, with imaginary modes and those under 50 cm⁻¹ raised to that, which understates the entropy of what is loosely bound. They leave out the layer's own vibrations and the entropy of its arrangements. The products apart have no energy here, so no rise to them is counted.", "°C": [200, 300, 400], "forward": {"rev-vdW-DF2_zero_point_change_to_the_top_eV": -0.23, "rev-vdW-DF2_prefactor_over_the_top_at_300_°C_per_s": "3.0e+11", "log10_rate_constant_per_s": {"rev-vdW-DF2": [-12.6, -8.4, -5.4], "r²SCAN+rVV10": [-12.6, -8.4, -5.4], "optB88-vdW": [-12.6, -8.4, -5.4], "RPBE": [-35.4, -27.2, -21.4], "range": [22.8, 18.8, 16.0], "range_without_RPBE": [0.0, 0.0, 0.0]}}, "from_the_gas": {"about": "Of an ideal gas that is trapped at every collision, and then either leaves or takes this step, on 15 sites a nm². It assumes a free way to where the path begins, which may be a ready hole in the layer, so the real chance may be orders of magnitude lower.", "collisions_per_site_and_s_at_10_Pa": [5200.0, 4700.0, 4400.0], "log10_chance_per_collision_if_the_way_in_is_free": {"rev-vdW-DF2": [-26.5, -22.7, -20.0], "r²SCAN+rVV10": [-25.8, -22.1, -19.5], "optB88-vdW": [-24.7, -21.2, -18.7], "RPBE": [-55.1, -46.3, -40.1], "range": [30.4, 25.1, 21.4], "range_without_RPBE": [1.8, 1.5, 1.3]}}}, "in_rev-vdW-DF2": {"apart": {"Ru(tmm)(CO)3*": "it lies clear of the slab"}, "along_the_path": {"before": {"eV_against_the_top_on_the_structures_mesh": -1.04, "parting_C9–H11_Å": 1.1, "bonded": "C to 1 Al; O to 1 Al"}, "top": {"eV_against_the_top_on_the_structures_mesh": 0.0, "parting_C9–H11_Å": 1.47, "bonded": "C to 1 Al (×2); H to 1 Al; O to 1 Al"}, "after": {"eV_against_the_top_on_the_structures_mesh": -0.91, "parting_C9–H11_Å": 2.57, "bonded": "C to 1 Al (×2); H to 1 Ru; O to 1 Al"}}, "at_the_top": {"bonds_to_the_slab_Å": {"C6–Al(s)": [2.01], "C9–Al(s)": [2.04], "H11–Al(s)": [1.83], "O15–Al(s)": [1.89]}, "own_bonds_Å": {"Ru1–C2": 2.26, "Ru1–C5": 2.17, "C2–C5": 1.43, "C5–C6": 1.5, "Ru1–C9": 2.43, "C5–C9": 1.45, "Ru1–C12": 1.89, "C12–O13": 1.16, "Ru1–C14": 1.81, "C14–O15": 1.22, "Ru1–C16": 1.96, "C16–O17": 1.16}, "bader_charge_e": -2.1, "bader_charges_e": {"Ru1": 0.76, "C2": -0.17, "C5": -0.07, "C6": -0.62, "C9": -0.72, "C12": 0.89, "O13": -1.12, "C14": 0.61, "O15": -1.37, "C16": 0.87, "O17": -1.13}, "work_function_eV": {"the_layer_alone": 4.15, "with_it": 4.92}, "wavenumbers_cm-1": "1261i 29 41 53 59 63 82 90 163 168 234 277 286 305 308 320 344 347 381 431 445 466 484 525 532 552 574 618 643 757 785 847 876 977 1007 1056 1103 1142 1231 1287 1321 1392 1444 1609 1932 1969 2915 2992 3029 3048 3114", "to_the_nearest_spectators_Å": ["H7–H(l) 1.89", "H7–H(l) 2.34", "C14–H(l) 2.35"]}}, "notes": ["Ru(tmm)(CO)3* is bound differently on the clean face (Ru to 1 Al; C to 1 Al; O to 1 Al (×2)), so the two faces' values are of unlike states.", "In RPBE the reactant lies above the free molecule at this structure, so barriers and rates from that state mean little there."], "run_times": ["a search for a fragment's layers with the learned potential PET-MAD (252 atoms): 12,454 s on 16 vCPUs (Intel Xeon).", "anneals by molecular dynamics, and relaxations with a learned potential, and not DFT (182 atoms): 106 s on one shared H100.", "relaxations with a learned potential, and not DFT (182 atoms): 1 s on one shared H100.", "rev-vdW-DF2 relaxation of a slab in our DFT code, 4 runs (182 atoms): 193 to 626 s each on 16 vCPUs (AMD EPYC, Intel Xeon).", "rev-vdW-DF2 single point on a slab in our DFT code, with a search for lower electronic states, 3 runs (182 to 199 atoms): 159 to 658 s each on 16 vCPUs (AMD EPYC, Intel Xeon).", "a search for a fragment's poses with the learned potential PET-MAD (143 atoms): 1,227 s on 16 vCPUs (AMD EPYC).", "a search for a step's saddles with the learned potential PET-MAD, 2 runs (143 to 199 atoms): 2,115 to 5,912 s each on 16 vCPUs (AMD EPYC, Intel Xeon).", "a search for a fragment's poses among spectators with the learned potential PET-MAD (199 atoms): 1,973 s on 16 vCPUs (Intel Xeon).", "rev-vdW-DF2 search for a saddle and its ends in our DFT code, with the learned potential PET-MAD choosing the steps (199 atoms): 3,086 s on 16 vCPUs (Intel Xeon).", "r²SCAN+rVV10 single point on a slab in our DFT code, with a search for lower electronic states, 2 runs (182 to 199 atoms): 281 to 835 s each on 16 vCPUs (AMD EPYC, Intel Xeon).", "optB88-vdW single point on a slab in our DFT code, with a search for lower electronic states, 2 runs (182 to 199 atoms): 131 to 196 s each on 16 vCPUs (AMD EPYC, Intel Xeon).", "RPBE single point on a slab in our DFT code, with a search for lower electronic states, 2 runs (182 to 199 atoms): 66 to 281 s each on 16 vCPUs (AMD EPYC, Intel Xeon).", "rev-vdW-DF2 force constants of an adsorbate by finite differences in our DFT code, 3 runs (199 atoms): 1,381 to 2,494 s each on 16 vCPUs (AMD EPYC, Intel Xeon)."]}